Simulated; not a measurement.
{"formula": "MgPd6Au2", "space_group": "C2/m", "property": "plasma frequency and Fermi velocity", "method": {"name": "r²SCAN", "program": "The DFT code and BoltzTraP2 26.3.1", "known_error": "In our tests on 28 metals, its plasma frequencies missed the measured ones by 13% in the median and were mostly too high, most of all in the magnets Fe and FeSn, at 1.7 and 2.6 times the measured."}, "notes": ["The sums over the Fermi surface are at 300 K, without spin–orbit coupling. The plasma frequency is Drude's, unscreened. All electrons are taken to have one mean free path λ, which isn't calculated. Correlations that make electrons heavier are left out."], "caution": "Some of these results are doubtful; see the notes after them.", "structure": {"cell": {"a": 8.826, "b": 3.974, "c": 8.381, "beta": 107.47}, "sites": [["Mg", "2a", 0, 0, 0], ["Pd", "4i", -0.0001, 0, 0.3327], ["Pd", "4i", 0.3344, 0, 0.1107], ["Pd", "4i", 0.3347, 0, 0.4448], ["Au", "4i", 0.3323, 0, 0.7772]], "relaxed_in": "r²SCAN", "starting_structure": "a calculated one from the Alexandria database"}, "values": {"plasma_frequency_eV": 3.63, "rms_fermi_velocity_1e5_m_per_s": 3.11, "resistivity_times_mean_free_path_1e-16_ohm_m2": 14.5, "lowest_plasma_frequency_eV": 3.22, "highest_plasma_frequency_eV": 3.91, "resistivity_times_mean_free_path_along_best_axis_1e-16_ohm_m2": 11.0, "resistivity_times_mean_free_path_along_worst_axis_1e-16_ohm_m2": 18.8}, "ground_state": {"method": "r²SCAN", "program": "dft", "energy_above_hull_meV_per_atom": 8, "magnetic_order": "none"}, "notes_on_the_results": {"notes": ["The plasma frequency is 3.91 eV along b, 3.74 at 16° from c and 3.22 at 16° from the normal to the bc plane, with a root mean square of 3.63. On their own k-mesh, these sums have 0.81 states per eV and atom at the Fermi level.", "The resistivity times λ is 11.0 × 10⁻¹⁶ Ω m² along b, 16.0 at 14° from c and 18.8 at 14° from the normal to the bc plane, with a harmonic mean of 14.5.", "A check of the slopes at some points suggests that the interpolation makes the plasma frequency about 3% too low.", "The remaining notes are on the crystal's structure and ground state.", "The crystal lies 8 meV per atom above another structure of this formula, one from Alexandria in space group P4_2/mnm."]}, "run_times": {"this_property": ["r²SCAN single point with band energies, 22 runs (9 atoms, 320 k-points): from 7 s (bands at 164 k-points) to 32 s (bands at 1,023 k-points) on 16 vCPUs, summing to 7.5 min.", "BoltzTraP2, band interpolation and Boltzmann transport, 3 runs (9 atoms, 8 bands): from 11 s (164 irreducible k-points) to 19 s (1,214 irreducible k-points) on 4 vCPUs (Intel Xeon), summing to 44 s.", "BoltzTraP2, band interpolation and Boltzmann transport, 2 runs (9 atoms, 8 bands): 38 s (3,588 irreducible k-points) and 4.3 min (10,226 irreducible k-points) on 32 vCPUs (Intel Xeon).", "Together these used 4.7 vCPU-hours."]}}